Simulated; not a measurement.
{"formula": "Bi4Mn6O19", "space_group": "I23", "property": "relaxed structure and formation energy", "method": {"name": "r²SCAN+U (U = 1.7 eV on Mn)", "program": "dft", "known_error": "On oxides and halides with a U in our tests, it missed measured formation enthalpies by 0.03 eV per atom and volumes by 1% on average. Its competing phases and elements may have used any of our builds. Put on one zero, their energies agreed within 0.13 meV per atom in nine of ten, but about one magnetic run in fifty ended in another state."}, "notes": ["A learned potential took the relaxation's first steps, and DFT finished it. No distortion of lower symmetry was looked for, except any that an order of spins or orbitals brings, so the crystal may be unstable against one.", "The values with spin–orbit coupling rest on a further run, with no atom moved and the spins started along c. All the others leave it out. In our tests on four compounds of Pb, formation energies lay 0.12 eV per atom below measured enthalpies on average without the coupling, and 0.03 below with it.", "The hull is built from a list of measured and predicted phases of these elements, in the same method. Most of those were relaxed by a learned potential and then loosely by DFT, which in a few left the potential's cell as it was.", "The energies of the metals with a U, and of O₂, F₂ and Cl₂, each have a shift that is fitted to measured formation enthalpies.", "The states at the Fermi level are averaged over about 0.1 eV.", "A label such as O1 counts that element's sites, in the structure's order.", "The formation energy is relative to rhombohedral Bi, Mn's fitted energy and O₂'s fitted energy.", "Our list of phases has no other structure of this formula, so none was compared.", "r²SCAN+U can choose the wrong magnetic order, or give one to a crystal that really has none."], "caution": "Some of these results are doubtful; see the notes after them.", "structure": {"cell": {"a": 8.655}, "sites": [["Bi", "8c", 0.1642, 0.1642, 0.1642], ["Mn", "12e", 0.1597, 0.5, 0], ["O", "2a", 0, 0, 0], ["O", "12d", 0.3513, 0, 0], ["O", "24f", 0.0317, 0.2862, 0.6732]], "relaxed_in": "r²SCAN+U (U = 1.7 eV on Mn)", "before_relaxation": {"source": "a calculated one from the Alexandria database", "space_group": "I23", "cell": {"a": 8.773}, "sites": [["Bi", "8c", 0.1636, 0.1636, 0.1636], ["Mn", "12e", 0.1604, 0.5, 0], ["O", "2a", 0, 0, 0], ["O", "12d", 0.3501, 0, 0], ["O", "24f", 0.033, 0.2855, 0.6749]]}}, "values": {"formation_energy_eV_per_atom": -1.589, "energy_above_hull_meV_per_atom": 72, "band_gap_eV": 0.0, "states_at_fermi_level_per_eV_per_atom": 0.36, "unenhanced_sommerfeld_coefficient_mJ_per_K2_per_mol_of_atoms": 0.84, "density_g_per_cm3": 7.53, "volume_Å3_per_atom": 11.18, "magnetic_order": "ferromagnetic", "kind_of_order_is_decided_in_this_method": true, "net_moment_μB_per_formula_unit": 16.0, "formation_energy_with_spin_orbit_eV_per_atom": -1.516, "band_gap_with_spin_orbit_eV": 0.0, "states_at_fermi_level_with_spin_orbit_per_eV_per_atom": 0.35, "dimensions_of_bonding": 3, "is_polar": false, "nearest_neighbours_Å": {"Mn–O": 1.87, "Bi–O": 2.44}, "neighbours": {"Bi": "10 O at 2.44 to 2.67 Å", "Mn": "6 O (2 at 1.87, 2 at 1.88 and 2 at 1.89 Å) [MnO₆ octahedron, angles 83 to 109°]", "O1": "4 Bi at 2.46 Å", "O2": "2 Mn at 1.89 Å (94° apart) and 2 Bi at 2.58 Å", "O3": "2 Mn at 1.87 and 1.88 Å (120° apart) and 2 Bi at 2.44 and 2.67 Å"}, "shortest_distances_of_other_pairs_Å": {"Mn–Mn": 2.76, "Bi–Mn": 3.24}, "lowest_mixture_of_other_formulas": [{"formula": "Bi3Mn3O11", "space_group": "Pn-3", "share_of_atoms": 0.586, "formation_energy_eV_per_atom": -1.637, "structure_is_by_analogy": true}, {"formula": "BiMn2O6", "space_group": "P-31m", "share_of_atoms": 0.31, "formation_energy_eV_per_atom": -1.649, "structure_is_from": "Alexandria"}, {"formula": "MnO2", "space_group": "P4_2/mnm", "share_of_atoms": 0.103, "formation_energy_eV_per_atom": -1.836, "structure_is_from": "the Materials Project"}], "energy_above_that_mixture_meV_per_atom": 72}, "notes_on_the_results": {"notes": ["Through its 10 O, Bi shares faces with 3 Mn, edges with 3 Bi and 3 Mn, and corners with 6 Bi and 3 Mn. Through its 6 O, Mn shares faces with 2 Bi, edges with 2 Bi and 1 Mn, and corners with 2 Bi and 4 Mn (Mn–O–Mn 120°).", "Occupations of the d shells' natural orbitals, out of 1 for each spin, with U = 1.7 eV on Mn: Mn, majority 0.98 × 2, 0.96, 0.51 × 2 and minority 0.33, 0.32, 0.14, 0.13, 0.11.", "The electrons with a U may settle in several states, and this is the lowest that a search found in this cell.", "Its Fermi level lies about 0.2 eV below a gap of about 1.9 eV, with 2 holes between them for every 29 atoms.", "The crystal comes out as a metal with its U, which suits insulators: a U favours moments, and an order of charges or orbitals that would open a gap can be missed."]}, "run_times": {"relaxation_and_ground_state": ["The learned potential PET-OMat, first guess at the structure, which DFT may not use (29 atoms): 14 s on 4 vCPUs (Intel Xeon).", "r²SCAN+U single point, 15 runs (29 atoms): from 15 s (4×4×4 k-mesh, light settings) to 68 s (3×3×3 k-mesh, spin-polarised) on 4 vCPUs (AMD EPYC), summing to 7.5 min.", "r²SCAN+U single point, 15 runs (spin-polarised): from 9 s (58 atoms, 32 k-points, light settings) to 2.1 min (58 atoms, 128 k-points) on 16 vCPUs (AMD EPYC), summing to 8.6 min.", "r²SCAN+U search for the lowest filling of the orbitals, 2 runs (29 atoms, 2×2×2 k-mesh, spin-polarised, light settings): 13 to 14 s each on 4 vCPUs (AMD EPYC).", "r²SCAN+U relaxation, 2 runs (spin-polarised): 30 s (29 atoms, 5×5×5 k-mesh, 6 steps) and 3.8 min (58 atoms, 60 k-points, 12 steps) on 16 vCPUs (AMD EPYC).", "r²SCAN+U single point with band energies, 2 runs (29 atoms, 256 k-points, spin-polarised): 38 s (bands at 13 k-points) and 58 s (bands at 59 k-points) on 16 vCPUs (AMD EPYC).", "r²SCAN+U single point with density of states (29 atoms, 4×4×4 k-mesh, 8×8×8 k-mesh for the density of states, spin-polarised): 23 s on 16 vCPUs (AMD EPYC).", "r²SCAN+U+SOC single point with density of states (29 atoms, 4×4×4 k-mesh, 8×8×8 k-mesh for the density of states): 3.2 min on 16 vCPUs (AMD EPYC).", "Together these used 5.4 vCPU-hours."]}}